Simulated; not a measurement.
{"molecule": "ZrCl4(NHMe2)", "what": "The cross section and rate for the ionisation of tetrachloro(dimethylamine)zirconium by electrons, with its polarisability, in the gas", "formula": "C2H7Cl4NZr", "ligands": {"NHMe2": "dimethylamine"}, "about": "Each species is calculated as one molecule in vacuum, in its lowest form found. Molecules are chosen to fill series, and some have never been made.", "series": ["The ions of MCl4(NHMe2), in the gas", "The ions of Zr(NHMe2)X4, in the gas", "The ions of ZrCl4L (L neutral), in the gas"], "method": {"structure": "The lowest form found of the neutral, a singlet, from starts that the learned potential OrbMol-v2 proposed. It was relaxed in ωB97X-D3(BJ), in PySCF.", "cross_section": "The binary-encounter-Bethe (BEB) model of Kim and Rudd (Phys. Rev. A 50, 3954), a formula with no fitted constant, on the binding and kinetic energies of Hartree–Fock orbitals from PySCF 2.15.1. Those are in def2-TZVP. The level with the largest share (92%) of the orbital that ωB97X-D3(BJ)'s ion lacks is moved to ωB97M-V's vertical ionisation energy, as is any that lies above that, and the others keep Hartree–Fock's energies, which are often too deep. The rates depend strongly on those levels, so they're rougher than the peak. It's the total over all the ions that a collision gives, but leaves out excitation followed by autoionisation. Orbitals of like energies are listed together. Atoms beyond Ne have that basis uncontracted, and SBKJC core potentials, after Huo and Kim (Chem. Phys. Lett. 319, 576). Ionisation from those cores is left out.", "on_G₀W₀'s_levels": "The same sum, on ωB97X-D3(BJ)'s orbitals in that basis, with their binding energies from PySCF's G₀W₀ (density-fitted, by analytic continuation), and with no level moved. Each estimates a band of the photoelectron spectrum, without spin–orbit coupling, though beyond about 20 eV a real band often breaks up into satellites. Levels that DFT puts deeper than 40 eV only keep DFT's energies, and are marked so. A level's make-up is Löwdin's, in the free atoms' orbitals.", "dipole_and_polarisability": "ωB97M-V without its VV10 term, in PySCF, with all electrons in x2c-TZVPPall and diffuse functions. The polarisability is the electronic part alone, from the dipole in small static fields."}, "checks_against_measurements": ["On 1 measured peak cross section of a transition metal's compound, BEB on Hartree–Fock's levels is off by 0.30 Å² (2.0%), but that is too few to judge. BEB on G₀W₀'s levels is off by 9.7%.", "The rates, and the cross sections away from the peak, aren't checked.", "On 23 measured first photoelectron bands of transition metals' compounds (mostly closed shells), G₀W₀ is off by a mean of 0.25 eV (2.6%) and at most 0.7 eV, which passes the limit of 5% that was set beforehand. Their deeper levels aren't checked.", "On 16 measured polarisabilities (of hydrides, halides, three metallocenes and OsO4), ωB97M-V is off by a mean of 0.31 Å³ (3.6%), which passes the limit of 6% that was set beforehand, as do its trends. It had no case like this one, so this counts as unchecked."], "vertical_ionisation_energy_eV": {"ωB97M-V": 10.89, "PBE0-D3(BJ)": 10.41, "r²SCAN-D4": 10.06, "B2GP-PLYP-D3(BJ)": 10.83}, "Hartree–Fock_orbitals_[binding_eV,kinetic_eV,electrons]": [[11.9, 24.1, 4, "moved to the ionisation energy"], [12.3, 32.7, 2], [12.5, 23.4, 2], [13.0, 23.8, 4], [13.1, 26.7, 2], [13.4, 22.0, 4], [14.0, 25.8, 4], [14.1, 28.9, 2], [14.5, 23.8, 2], [15.2, 33.1, 2], [15.5, 31.9, 2], [16.0, 27.5, 2], [17.6, 34.5, 2], [18.5, 28.3, 2], [19.7, 31.7, 2], [24.9, 37.7, 2], [27.0, 37.1, 2], [28.9, 16.3, 6], [29.4, 14.9, 2], [34.6, 47.1, 2], [43.8, 40.5, 6], [71.2, 27.9, 2], [307.2, 435.9, 4], [425.4, 601.9, 2]], "BEB_cross_section_Å²": {"12 eV": 0.279, "15 eV": 2.4, "20 eV": 7.89, "30 eV": 15.5, "50 eV": 21.8, "70 eV": 23.2, "100 eV": 22.5, "200 eV": 17.8, "500 eV": 10.4, "1000 eV": 6.26}, "its_peak": {"eV": 74, "Å²": 23.2}, "BEB_rate_coefficient_for_Maxwellian_electrons_m³_per_s": {"kT = 2 eV": {"value": 3.3e-16, "with_the_methods'_highest_and_lowest_ionisation_energies": [3.3e-16, 4.4e-16]}, "kT = 3 eV": {"value": 3.5e-15, "with_the_methods'_highest_and_lowest_ionisation_energies": [3.5e-15, 4.1e-15]}, "kT = 5 eV": {"value": 2.7e-14, "with_the_methods'_highest_and_lowest_ionisation_energies": [2.7e-14, 2.9e-14]}, "kT = 10 eV": {"value": 1.5e-13, "with_the_methods'_highest_and_lowest_ionisation_energies": [1.5e-13, 1.6e-13]}}, "on_G₀W₀'s_levels": {"G₀W₀_levels_[binding_eV,kinetic_eV,electrons,make-up]": [[11.1, 24.5, 4, "98% Cl 3p"], [11.2, 36.0, 2, "51% Cl 3p, 33% N 2p"], [11.6, 23.8, 2, "99% Cl 3p"], [12.1, 24.8, 6, "88% Cl 3p"], [12.4, 22.5, 4, "80% Cl 3p"], [12.9, 27.0, 6, "70% Cl 3p"], [13.3, 24.1, 2, "84% Cl 3p"], [14.3, 33.0, 2, "50% C 2p, 31% H 1s"], [14.6, 32.3, 2, "42% C 2p, 36% H 1s"], [15.1, 28.0, 2, "59% C 2p, 36% H 1s"], [16.4, 35.7, 2, "45% C 2p, 31% N 2p"], [17.0, 28.1, 2, "46% C 2p, 24% N 2p"], [18.2, 32.5, 2, "35% N 2p, 33% C 2p"], [22.3, 38.5, 2, "36% H 1s, 28% C 2s"], [24.0, 38.2, 2, "48% C 2s, 30% H 1s"], [24.1, 16.3, 6, "91% Cl 3s"], [24.4, 15.0, 2, "85% Cl 3s"], [29.8, 47.9, 2, "47% N 2s"], [38.5, 40.4, 6, "97% Zr 4p"], [62.6, 27.9, 2, "98% Zr 4s", "DFT's"], [281.1, 435.5, 4, "99% C 1s", "DFT's"], [394.1, 601.4, 2, "100% N 1s", "DFT's"]], "BEB_cross_section_Å²": {"12 eV": 0.323, "15 eV": 3.67, "20 eV": 10.0, "30 eV": 18.5, "50 eV": 25.2, "70 eV": 26.5, "100 eV": 25.5, "200 eV": 19.9, "500 eV": 11.5, "1000 eV": 6.9}, "its_peak": {"eV": 71, "Å²": 26.5}, "BEB_rate_coefficient_for_Maxwellian_electrons_m³_per_s": {"kT = 2 eV": 4.8e-16, "kT = 3 eV": 4.7e-15, "kT = 5 eV": 3.4e-14, "kT = 10 eV": 1.8e-13}, "agreement": "Its first level, at 11.07 eV, is 1% above ωB97M-V's vertical ionisation energy without its spin–orbit shift. Its peak is 14% above that on Hartree–Fock's levels, and its rate at kT = 3 eV is 36% above theirs."}, "in_ωB97M-V": {"dipole_moment_D": 5.87, "mean_polarisability_Å³": 19.6}, "atoms_in_ωB97X-D3(BJ)_Å": "Zr 0.000 0.000 0.000; Cl 1.792 1.294 -0.776; Cl -1.234 0.005 -2.007; Cl -0.627 1.374 1.800; Cl 1.226 -1.895 0.653; C -2.034 -2.632 0.072; N -1.883 -1.332 0.759; C -3.175 -0.613 0.785; H -2.840 -3.227 0.531; H -2.284 -2.447 -0.982; H -1.093 -3.192 0.122; H -1.612 -1.519 1.722; H -3.965 -1.242 1.226; H -3.456 -0.356 -0.245; H -3.076 0.311 1.368", "run_times": ["ωB97X-D3(BJ) relaxations of a neutral species, with its vibrations, and its single points in four functionals and with spin–orbit coupling, and its ions at that structure, its Hartree–Fock orbitals and its dipole in small fields, in PySCF (15 atoms): 1,877 s on 8 vCPUs (Intel Xeon).", "ωB97X-D3(BJ) single points of a neutral and its cation, with the neutral's Hartree–Fock orbitals and G0W0 levels, in PySCF (15 atoms): 307 s on 8 vCPUs (AMD EPYC)."]}